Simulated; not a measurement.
{"material": "amorphous SiO₂/largely crystalline HfO₂ with an oxide layer of 75% Li and 25% Ca", "family": "dipole layers between amorphous silica and largely crystalline hafnia", "design": {"dopant": "Li", "codopant": "Ca", "share": 25}, "added_cations_1e14_per_cm2": {"Ca": 1.81, "Li": 5.44}, "method": "Learned potentials made this structure. NEP89 quenched the two films, and PET-MAD relaxed them, and then, with every mass set to 25 u, melted the middle of the stack at 5000 K, held it at 3200 K for 4.5 ps, cooled it to 1400 K in 9 ps and then to 100 K, and relaxed it. r²SCAN at 500 eV (PAW, Γ point, dipole correction) then relaxed it for up to 12 steps, towards 0.12 eV/Å. Atoms tagged 0 stayed where the potentials put them, and those tagged 2 moved as one body. The undoped stacks' and crystalline oxides' values were calculated beforehand in the DFT code, with the same PAW files. A threshold shift is the vacuum step of a blank, which is the same stack with a layer of HfO₂, less this stack's.", "check_against_measurements": "This method missed its check: for six elements, differences between mean shifts were 0.32 V off, where 0.25 was allowed and predicting no change gives 0.44. That supports a large change's direction, and not its size. The other quantities are unchecked. No measured shift was compared for Ca. No measured shift was compared for Li.", "limits": "There is no silicon channel, gate metal or fixed charge, and the layer was put at the interface by hand. The potentials have no explicit long-range electrostatics. PET-MAD's energies favour large dipoles more than r²SCAN's do, so it probably exaggerates differences between layers. The slab's free faces can set its gap. The melt's height is fixed by an assumed volume for each oxide, which the added thickness mostly repeats.", "note": "This is one small glass. Its step scatters from glass to glass by 0.6 to 1.2 V, depending on the layer, so only the mean of many is a prediction. A state's shares are as the DFT code divides it among the atoms, and another division would give other shares.", "zero_of_the_shifts": "The blank only adds HfO₂ to HfO₂, which should shift nothing, yet its vacuum step lies 0.26 ± 0.05 V from that of the stack with no layer, for an unknown cause. So the zero of these shifts is unsure by about that much, and those from the blank were mostly more negative than the measured ones.", "threshold_shift_of_all_cells_V": {"mean": -0.872, "standard_error": 0.086, "cells": 127, "mean_from_the_stack_with_no_layer": -0.613}, "r2SCAN": {"vacuum_step_hafnia_less_silica_eV": -2.241, "slab_gap_eV": 3.124, "highest_filled_state_shares": {"O": 0.94, "Si": 0.04, "Hf": 0.0, "Ca": 0.0, "Li": 0.02}, "lowest_empty_state_shares": {"O": 0.43, "Si": 0.0, "Hf": 0.57, "Ca": 0.0, "Li": 0.0}, "threshold_shift_V": 0.74, "largest_force_left_eV_per_angstrom": 0.1, "dopants": {"Ca": {"effective_coordination_number": 5.14, "oxygen_bond_angstrom": 2.365, "share_of_its_oxygens_on_Si": 0.4, "share_of_its_oxygens_on_Hf": 0.7}, "Li": {"effective_coordination_number": 2.54, "oxygen_bond_angstrom": 1.885, "share_of_its_oxygens_on_Si": 0.8, "share_of_its_oxygens_on_Hf": 0.2}}, "Si_O_Si_bridges": 41, "oxygens_on_one_Si": 14, "O_O_bonds": 0}, "structure_from_the_learned_potentials": {"cell_angstrom": [10.5, 10.5, 28.0], "elements": "O Si O O O O Si O O O Si O O O Si O O Si O Si O Si O O O Si O Si Si O Si Si O O O O Si O O O O O Si O O O O O Si Si Si Si O O O O O O O O Si O O Si Si Si O O Si O Si O O Hf O Hf Hf Hf Hf O Hf O Hf Hf O O Hf O Hf O Hf O Hf O O Hf O O O Hf O Hf O O O O O O O O O O Hf O O O O O O O O O O O Hf Hf Hf O Hf O O Hf O O O O Hf O Hf O Hf O O O Ca O Li Ca O Li O Li Li O Li O Li", "tags": "0101000010011010010001010111010000100011110111101101010110111110100100111122112212211212121122221111122122211221212221111222122111121211122221211111111111111", "positions_angstrom": [[2.121, 7.28, 5.355], [6.444, 9.162, 9.996], [10.264, 1.556, 8.09], [5.494, 2.676, 12.762], [2.691, 8.242, 7.844], [8.355, 8.876, 6.909], [4.831, 10.38, 6.238], [0.05, 10.174, 6.129], [7.966, 1.984, 12.612], [6.27, 8.581, 8.477], [0.687, 0.964, 6.866], [2.415, 9.316, 11.462], [1.654, 2.555, 9.846], [10.127, 7.461, 5.726], [1.675, 7.85, 11.548], [0.096, 8.623, 8.142], [5.405, 4.219, 6.504], [5.392, 4.595, 10.071], [1.073, 3.748, 7.694], [0.381, 2.865, 8.849], [3.674, 9.359, 5.66], [10.241, 4.337, 11.212], [3.021, 3.514, 5.831], [7.067, 7.939, 10.883], [0.8, 4.905, 5.371], [6.848, 2.519, 13.634], [10.187, 3.262, 12.435], [4.011, 2.049, 13.054], [0.868, 6.426, 5.938], [6.492, 3.468, 9.907], [1.425, 3.586, 6.119], [3.498, 0.993, 8.461], [4.831, 1.484, 5.764], [4.603, 10.494, 7.831], [7.343, 10.463, 10.15], [6.742, 6.724, 6.747], [9.913, 8.779, 6.679], [4.023, 2.496, 8.063], [3.473, 0.795, 10.049], [3.851, 4.146, 10.378], [9.73, 1.924, 14.644], [10.092, 0.511, 12.362], [6.857, 8.356, 6.991], [5.917, 5.59, 11.263], [2.788, 6.801, 12.103], [9.221, 5.508, 11.166], [7.72, 6.769, 13.023], [1.055, 6.288, 7.557], [3.818, 6.712, 13.321], [6.506, 6.904, 12.01], [1.317, 7.613, 8.447], [10.364, 0.916, 15.805], [0.813, 2.128, 5.716], [0.382, 7.977, 12.457], [2.126, 0.716, 7.608], [4.068, 0.482, 12.609], [2.803, 2.76, 12.282], [6.137, 9.443, 5.995], [9.763, 3.518, 9.794], [1.384, 7.376, 10.013], [3.734, 10.178, 11.203], [1.332, 4.688, 11.126], [4.009, 5.166, 13.814], [5.452, 5.758, 7.118], [9.584, 1.866, 12.97], [3.242, 7.932, 6.326], [4.287, 6.706, 6.511], [4.958, 9.308, 10.674], [4.372, 2.923, 6.52], [5.309, 5.519, 8.724], [2.462, 3.547, 10.888], [9.114, 1.073, 16.936], [5.577, 3.15, 16.62], [7.842, 3.056, 16.338], [2.488, 3.412, 20.624], [4.239, 4.827, 21.11], [3.987, 8.053, 16.335], [9.134, 1.631, 18.888], [4.238, 10.074, 21.124], [5.993, 5.939, 20.83], [6.122, 6.101, 18.113], [9.487, 3.409, 20.628], [0.738, 4.824, 21.11], [1.639, 7.574, 18.946], [5.658, 9.329, 16.234], [2.488, 0.687, 20.828], [9.42, 5.59, 17.884], [4.237, 8.7, 22.595], [4.171, 4.333, 15.572], [7.735, 3.451, 22.583], [5.03, 0.786, 15.941], [0.822, 4.944, 18.878], [9.489, 2.158, 22.212], [2.488, 8.66, 20.64], [4.235, 3.455, 22.581], [0.74, 10.072, 21.124], [1.22, 1.543, 16.478], [7.778, 5.383, 19.123], [0.661, 1.742, 18.921], [1.392, 3.336, 17.758], [4.072, 10.064, 19.058], [7.74, 4.824, 21.114], [0.738, 6.258, 22.641], [4.755, 7.666, 18.272], [4.239, 1.016, 22.64], [5.986, 3.414, 20.626], [5.986, 8.662, 20.64], [1.048, 9.581, 18.846], [7.904, 10.329, 19.014], [0.739, 1.014, 22.642], [0.741, 3.453, 22.581], [7.473, 2.68, 18.399], [2.489, 7.405, 22.219], [3.922, 2.198, 14.7], [7.744, 6.258, 22.644], [9.488, 0.681, 20.832], [5.991, 0.687, 20.83], [10.302, 7.276, 18.639], [2.449, 4.372, 16.411], [3.322, 2.268, 18.181], [6.71, 1.453, 14.915], [9.49, 5.937, 20.826], [9.487, 8.658, 20.639], [4.239, 6.26, 22.639], [5.355, 2.761, 18.629], [7.737, 10.072, 21.126], [5.989, 2.162, 22.211], [9.797, 3.598, 17.228], [2.418, 0.429, 18.135], [7.287, 7.807, 17.832], [5.11, 6.098, 16.226], [2.49, 2.163, 22.21], [3.299, 10.175, 16.459], [2.487, 5.939, 20.825], [3.219, 7.564, 14.583], [5.736, 0.867, 17.75], [6.038, 9.356, 18.393], [7.739, 1.013, 22.645], [9.49, 7.405, 22.219], [0.739, 8.7, 22.595], [5.99, 7.408, 22.221], [7.564, 4.975, 16.812], [7.734, 8.699, 22.597], [7.33, 3.833, 14.469], [9.338, 8.878, 17.383], [5.238, 7.409, 12.948], [0.155, 9.571, 13.411], [7.618, 6.321, 15.053], [4.735, 4.694, 18.847], [0.886, 7.306, 15.553], [10.447, 9.861, 15.449], [6.932, 1.771, 10.389], [9.024, 10.348, 10.952], [2.194, 7.585, 17.114], [8.039, 4.564, 9.99], [9.604, 6.683, 16.22], [9.302, 7.05, 12.075]]}, "structure_after_r2SCAN": {"cell_angstrom": [10.5, 10.5, 28.0], "elements": "O Si O O O O Si O O O Si O O O Si O O Si O Si O Si O O O Si O Si Si O Si Si O O O O Si O O O O O Si O O O O O Si Si Si Si O O O O O O O O Si O O Si Si Si O O Si O Si O O Hf O Hf Hf Hf Hf O Hf O Hf Hf O O Hf O Hf O Hf O Hf O O Hf O O O Hf O Hf O O O O O O O O O O Hf O O O O O O O O O O O Hf Hf Hf O Hf O O Hf O O O O Hf O Hf O Hf O O O Ca O Li Ca O Li O Li Li O Li O Li", "tags": "0101000010011010010001010111010000100011110111101101010110111110100100111122112212211212121122221111122122211221212221111222122111121211122221211111111111111", "positions_angstrom": [[2.121, 7.28, 5.355], [6.337, 9.118, 10.011], [10.264, 1.556, 8.09], [5.287, 2.635, 12.721], [2.691, 8.242, 7.844], [8.355, 8.876, 6.909], [4.831, 10.38, 6.238], [0.05, 10.174, 6.129], [7.746, 1.919, 12.582], [6.27, 8.581, 8.477], [0.687, 0.964, 6.866], [2.274, 9.337, 11.372], [1.655, 2.574, 9.827], [10.127, 7.461, 5.726], [1.682, 7.808, 11.507], [0.096, 8.623, 8.142], [5.405, 4.219, 6.504], [5.355, 4.583, 10.065], [1.073, 3.748, 7.694], [0.381, 2.865, 8.849], [3.674, 9.359, 5.66], [10.166, 4.182, 11.273], [3.021, 3.514, 5.831], [7.003, 7.929, 10.916], [0.8, 4.905, 5.371], [6.635, 2.489, 13.593], [10.11, 2.994, 12.386], [3.83, 1.978, 13.01], [0.868, 6.426, 5.938], [6.402, 3.41, 9.903], [1.425, 3.586, 6.119], [3.498, 0.993, 8.461], [4.831, 1.484, 5.764], [4.603, 10.494, 7.831], [7.184, 10.446, 10.18], [6.742, 6.724, 6.747], [9.913, 8.779, 6.679], [4.023, 2.496, 8.063], [3.485, 0.799, 10.055], [3.796, 4.21, 10.424], [9.444, 1.671, 14.561], [9.806, 0.296, 12.285], [6.857, 8.356, 6.991], [5.982, 5.538, 11.253], [2.948, 6.857, 11.887], [9.1, 5.31, 11.347], [7.778, 6.792, 13.067], [1.055, 6.288, 7.557], [3.777, 6.669, 13.235], [6.571, 6.833, 12.029], [1.317, 7.613, 8.447], [9.942, 0.721, 15.79], [0.813, 2.128, 5.716], [0.463, 7.822, 12.523], [2.126, 0.716, 7.608], [3.945, 0.396, 12.626], [2.657, 2.69, 12.227], [6.137, 9.443, 5.995], [9.743, 3.496, 9.783], [1.304, 7.325, 10.004], [3.644, 10.137, 11.175], [1.234, 4.645, 11.226], [3.709, 5.126, 13.748], [5.452, 5.758, 7.118], [9.355, 1.667, 12.907], [3.242, 7.932, 6.326], [4.287, 6.706, 6.511], [4.839, 9.202, 10.688], [4.372, 2.923, 6.52], [5.309, 5.519, 8.724], [2.405, 3.572, 10.885], [8.719, 0.886, 16.925], [5.096, 3.241, 16.606], [7.29, 3.177, 16.317], [1.921, 3.403, 20.561], [3.671, 4.817, 21.047], [3.479, 8.015, 16.234], [8.615, 1.608, 18.798], [3.671, 10.064, 21.06], [5.426, 5.929, 20.766], [5.552, 6.072, 18.076], [8.92, 3.399, 20.565], [0.171, 4.814, 21.047], [1.264, 7.624, 18.81], [5.24, 9.219, 16.169], [1.921, 0.677, 20.764], [8.899, 5.583, 17.886], [3.67, 8.69, 22.532], [3.669, 4.276, 15.503], [7.167, 3.442, 22.519], [4.66, 0.64, 15.8], [0.25, 4.814, 18.835], [8.922, 2.148, 22.149], [1.92, 8.651, 20.577], [3.668, 3.445, 22.518], [0.172, 10.063, 21.06], [0.776, 1.418, 16.449], [7.221, 5.306, 19.064], [0.134, 1.728, 18.864], [0.875, 3.293, 17.703], [3.535, 10.048, 19.005], [7.173, 4.815, 21.05], [0.171, 6.249, 22.578], [4.142, 7.64, 18.233], [3.672, 1.006, 22.577], [5.418, 3.405, 20.563], [5.419, 8.652, 20.577], [0.552, 9.568, 18.742], [7.323, 10.309, 18.968], [0.172, 1.005, 22.578], [0.174, 3.443, 22.517], [6.932, 2.62, 18.345], [1.922, 7.396, 22.156], [3.62, 2.135, 14.638], [7.177, 6.249, 22.58], [8.921, 0.672, 20.769], [5.423, 0.677, 20.766], [9.946, 7.179, 18.7], [1.933, 4.276, 16.314], [2.798, 2.253, 18.146], [6.382, 1.49, 14.918], [8.922, 5.927, 20.762], [8.919, 8.648, 20.575], [3.671, 6.25, 22.576], [4.815, 2.738, 18.56], [7.17, 10.062, 21.062], [5.422, 2.153, 22.147], [9.218, 3.568, 17.169], [1.922, 0.414, 18.006], [6.716, 7.769, 17.919], [4.532, 6.056, 16.218], [1.922, 2.153, 22.146], [2.887, 10.143, 16.367], [1.92, 5.929, 20.762], [3.131, 7.642, 14.367], [5.185, 0.839, 17.635], [5.473, 9.335, 18.356], [7.172, 1.004, 22.582], [8.923, 7.395, 22.156], [0.172, 8.69, 22.532], [5.423, 7.398, 22.158], [7.014, 5.073, 16.737], [7.167, 8.689, 22.533], [7.069, 3.834, 14.392], [8.815, 8.843, 17.6], [5.322, 7.18, 13.096], [0.009, 9.445, 13.309], [7.042, 6.545, 15.034], [4.166, 4.672, 18.823], [0.088, 7.699, 15.57], [10.074, 9.649, 15.5], [6.82, 1.73, 10.419], [8.867, 10.135, 10.839], [1.639, 7.616, 16.914], [7.959, 4.471, 10.078], [9.008, 6.795, 16.33], [9.422, 6.81, 12.267]]}, "run_times": ["melt and quench of 2 cells with the learned potential PET-MAD, 64 runs (157 atoms): 1,968 to 5,883 s each on 4 vCPUs (AMD EPYC, Intel Xeon).", "r²SCAN relaxation, 127 runs (157 atoms): 94 to 970 s each on 16 vCPUs (AMD EPYC, Intel Xeon).", "HSE06 single point, 4 runs (157 atoms): 369 to 795 s each on 16 vCPUs (AMD EPYC, Intel Xeon)."]}